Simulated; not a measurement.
{"formula": "BaPd4SnAs2", "space_group": "P4/mmm", "property": "electric field gradients and quadrupole couplings", "method": {"name": "r²SCAN", "program": "dft", "known_error": "In our tests on 74 crystals, 83 quadrupole couplings of various elements lay typically 10% from the measured ones, and within 25% four times in five, though small ones can be far off."}, "notes": ["The gradients are for atoms at rest. Vzz is the tensor's principal value of largest size. A coupling is the size of eQVzz/h, for the isotope's tabulated quadrupole moment Q (Stone, IAEA, INDC(NDS)-0833, 2021).", "Spin–orbit coupling is left out, which can move the gradients at and beside Sn. In our tests it moved some heavy elements' by next to nothing, and Bi's in Bi₂Se₃ by over half."], "caution": "Some of these results are doubtful; see the notes after them.", "structure": {"cell": {"a": 4.452, "c": 8.267}, "sites": [["Ba", "1a", 0, 0, 0], ["Pd", "4i", 0, 0.5, 0.3184], ["Sn", "1b", 0, 0, 0.5], ["As", "2h", 0.5, 0.5, 0.1671]], "relaxed_in": "r²SCAN", "starting_structure": "a calculated one from the Alexandria database"}, "values": {"sites": {"Ba": {"Vzz_1e21_V_per_m2": -2.21, "asymmetry": 0.0, "isotope": "137Ba", "quadrupole_coupling_size_MHz": 12.6, "highest_NQR_line_MHz": 6.31}, "Pd": {"Vzz_1e21_V_per_m2": null}, "Sn": {"Vzz_1e21_V_per_m2": 1.96, "asymmetry": 0.0}, "As": {"Vzz_1e21_V_per_m2": 16.7, "asymmetry": 0.0, "Vzz_axis": "along c (towards a neighbouring As)", "isotope": "75As", "quadrupole_coupling_size_MHz": 125, "highest_NQR_line_MHz": 62.6}}}, "ground_state": {"method": "r²SCAN", "program": "dft", "energy_above_hull_meV_per_atom": 77, "magnetic_order": "none"}, "notes_on_the_results": {"notes": ["In 10²¹ V/m², Vzz comes out as −4.36 (asymmetry 0.49) at Pd. That isn't given as a value, since it's what is left of large parts that cancel, on which our codes have disagreed.", "By Löwdin's projections, As's p orbital along the axis of Vzz holds 1.03 electrons, and the two across it 1.27 each on average. These counts move charge from anions to cations, so they compare only between sites with like neighbours, and to about 0.03 electron. In our tests such counts followed large changes of a gradient, but not always those of about 10%.", "At Ba and Sn, a coarser mesh of k-points may change the gradient by up to a quarter, or by 0.04 × 10²¹ V/m² where it is small."]}, "run_times": {"this_property": ["r²SCAN single point with electric field gradients (8 atoms, 2,268 k-points): 10 s on 16 vCPUs (AMD EPYC).", "r²SCAN single point with electric field gradients (8 atoms, 1,152 k-points): 38 s on 4 vCPUs (Intel Xeon).", "r²SCAN single point (8 atoms, 512 k-points): 27 s on 4 vCPUs (Intel Xeon).", "Together these used 7.0 vCPU-minutes."]}}